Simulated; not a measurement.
{"formula": "Rb2PuCl5", "space_group": "Pnma", "property": "magnetic ground state among collinear orders", "method": {"name": "r²SCAN+rVV10", "program": "dft", "known_error": "On compounds of Ce, Yb and the actinides in our tests, it told rightly whether a magnet has a net moment or is an antiferromagnet in 29 of 41, and gave moments to 30 of 43 that have no magnetic order."}, "notes": ["The moments are spins alone, and a site's is that within a sphere whose radius is about 0.4 of its atom's shortest bond.", "The values with spin–orbit coupling rest on a further run, with no atom moved and the spins started along c. All the others leave it out.", "A partly filled 5f shell has several states in r²SCAN, and a calculation can end in one that is up to 0.1 eV per atom above the lowest, with another gap and another ranking of the magnetic orders.", "The moments on plutonium are the spins alone, without the orbital moment, which opposes the spin and is usually as large or larger. The real moments on plutonium, and their order, may be quite different, or they may vanish. With five 5f electrons plutonium's real moment is about 1 μB at most, and with six it is zero, so a larger spin here doesn't mean a larger real moment.", "r²SCAN puts the filled 5f levels of plutonium too high and the empty ones too low, so the real gap may be much wider than r²SCAN's, as it was by 1.5 to 2 eV in our tests of three dioxides.", "With spin–orbit coupling a gap in r²SCAN+rVV10 is usually too narrow, so it needn't be nearer the real one than the gap without."], "caution": "Some of these results are doubtful; see the notes after them.", "values": {"magnetic_order": "ferromagnetic", "kind_of_order_is_decided_in_this_method": false, "net_moment_μB_per_formula_unit": 5.0, "magnetisation_T": 0.25, "site_moments_μB": {"Pu": 4.72}, "with_spin_orbit": {"sizes_of_spin_moments_μB": {"Pu": 4.56}, "net_spin_moment_μB_per_formula_unit": 4.86}, "without_it_on_the_same_k_points": {"sizes_of_spin_moments_μB": {"Pu": 4.72}, "net_spin_moment_μB_per_formula_unit": 5.0}, "list_of_orders": [{"order": "parallel spins", "energy_meV_per_magnetic_atom": 0}, {"order": "spins opposed in none of the Pu–Pu pairs at 4.60 Å and half at 7.08 Å", "energy_meV_per_magnetic_atom": 0.1}, {"order": "spins opposed in none of the Pu–Pu pairs at 4.60 Å and all at 7.08 Å", "energy_meV_per_magnetic_atom": 0.2}, {"order": "spins opposed in half of the Pu–Pu pairs at 4.60 Å and none at 7.08 Å", "energy_meV_per_magnetic_atom": 0.6}, {"order": "spins opposed in all of the Pu–Pu pairs at 4.60 Å and half at 7.08 Å", "energy_meV_per_magnetic_atom": 1.3}]}, "structure": {"cell": {"a": 12.87, "b": 8.952, "c": 8.043}, "sites": [["Rb", "8d", 0.1686, 0.0081, 0.065], ["Pu", "4c", 0.0035, 0.25, 0.5659], ["Cl", "4c", 0.0089, 0.25, 0.9129], ["Cl", "4c", 0.1835, 0.25, 0.3865], ["Cl", "4c", 0.2981, 0.25, 0.8479], ["Cl", "8d", 0.0707, 0.541, 0.6691]], "relaxed_in": "r²SCAN+rVV10", "starting_structure": "a measured one from the Crystallography Open Database"}, "ground_state": {"method": "r²SCAN+rVV10", "program": "dft", "energy_above_hull_meV_per_atom": 0}, "notes_on_the_results": {"notes": ["By their coarse meshes of k-points, the list's energies can be several meV off.", "The crystal's relaxation moved far from the starting structure.", "The magnetic order is undecided, since the lowest states are too close to rank with confidence. One of them has opposed spins and no net moment, and the values are for another.", "This is the lowest state found from nine collinear starts. The list's distances and energies, per Pu, are from rougher runs with fewer k-points, on the structure relaxed from parallel spins. In the rougher runs, an opposed order at +1.3 meV per Pu has a gap in r²SCAN+rVV10 that is 0.09 eV wider than parallel spins'. The list leaves out further states, from +0.8 up.", "The ground state's band edges weren't searched for again with spin–orbit coupling, so its gap with that may be too wide."]}}